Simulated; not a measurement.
{"step": "Si2H6* → SiH3SiH2* + H*", "covered_by": "Cl*, 10 in the cell, or 8.1 a nm²", "face": "tetragonal MoSi₂(112)", "about": "Part of a network of reactions for the thermal atomic layer deposition of MoSi2 on itself. The slab was cut from the crystal at rev-vdW-DF2's lattice (a = 3.215, c = 7.867 Å), and is 8.3 Å thick, with its lowest 57% of atoms held and Si outermost. In rev-vdW-DF2 it had the lowest surface energy of 19 endings of 9 low-index faces that aren't polar, each in its smallest cell, at chemical potentials midway between those of the film's equilibria with its two neighbouring solids. In rev-vdW-DF2's tests of this slab with Cl, CO and an adatom, a finer k-mesh than the energies' moved an energy of adsorption by up to 0.02 eV (1.8%), a wider cell (where the site was the same) by 0.03 eV (2.3%), and more held layers by 0.09 eV (7.4%), where the percentages are of those energies' mean size. Its outer atoms shift off their symmetric places, in patterns that lie within 0.02 eV a cell of one another. The film is taken to be this form of the crystal, though it may grow in another, or be amorphous.", "method": "Plane-wave PAW DFT in our DFT code. rev-vdW-DF2 made the structures and vibrations, from starts that learned potentials proposed, and r²SCAN+rVV10, optB88-vdW and RPBE are single points on those structures. optB88-vdW is close kin to rev-vdW-DF2, so their agreement shows little. RPBE has no dispersion, so it binds large fragments too weakly, to the slab and to each other. A star marks what is adsorbed. Energies are electronic, with no zero-point energy unless they say so. PET-MAD ran with D3 dispersion. The slab is Mo24Si60, with its lowest 48 atoms held, in a cell of 1.24 nm² by 27.5 Å, with a dipole correction. Its k-mesh is 2×2 shifted for structures and 3×3 for energies, which are extrapolated from a Gaussian smearing of 0.2 eV. Each energy had a search for lower electronic states. rev-vdW-DF2's also tested for a magnet, and the other methods have spin only where it found one. In a bond or a structure the slab's atoms are marked (s) and the layer's (l), and z is from the slab's highest atom under the layer alone. Atoms count as bonded within 1.22 times the sum of their covalent radii plus 0.1 Å, and hollows of different stacking aren't told apart. Wavenumbers are with the slab held still, so by the reduced mass the stretch of a bond to one of its atoms is too low, by up to about half where that atom is much the lighter. The layer is held still too, so the stretch of a heavy atom's bond to one of its light atoms can be several times too low. The layer's copies are spectators, and whatever the equation names is added to them. Every structure has that same count, which stay whole on the slab but are arranged anew, and its energy is taken against the layer alone, as its own search arranged it, which needn't be the lowest way. What is added can squeeze the spectators into the rest of a small cell, which can cost more than on a wide face at this coverage. Only a metal atom that is added, bare or in a complex, may bond to spectators, and not if one of its ligands is their like. Any other bond to one counts as another species, and so as another step. Whether such a layer would form, or last at a process's temperature, isn't tested here. Each reactant and product is at its lowest found, in a cell of its own with the whole layer. But Si2H6* was sought by landing the free molecule, so a lower form may lie behind a barrier. A path may pass through such a form, and the values still count from the given one.", "the_layer_alone_in_rev-vdW-DF2": {"copies_by_their_bonds": {"Cl to 1 Si": 7, "Cl to 1 Mo and 1 Si": 3}, "it_rebuilds_the_face": "It moves atoms of the slab by up to about 1.3 Å."}, "search": "The learned potential PET-MAD began 18 scans and 40 guesses with the bonds half made, tried tops in 112 further arrangements of the spectators, and refined the lowest. DFT tried 2 of its lowest paths, and a lower one may exist. Moves between sites, of the spectators too, are taken to be faster than the step.", "known_errors": ["Against 15 barriers of small molecules on Ru, Rh, Ir and NiAl, derived from measurements (three are those of functionals that match molecular beams, one of them RPBE), the mean absolute error was 0.41 eV (46% of the mean size) in rev-vdW-DF2, 0.50 (55%) in r²SCAN+rVV10, 0.35 (39%) in optB88-vdW and 0.16 (18%) in RPBE. On average rev-vdW-DF2 put the 7 from the gas 0.56 eV (77%) too low, the 5 splittings on the surface 0.29 eV (31%) too low and the 3 recombinations 0.28 eV (22%) too high. In rev-vdW-DF2, 29 differences between them of over 0.2 eV (0.87 on average) were 58% off, and 86% had the right sign. So rev-vdW-DF2 missed our pass mark (0.2 eV and 25%, with differences under 50% off and 85% right in sign). RPBE met it. Trends between faces are barely tested. No measured case had a halogen, a precursor or a large ligand, or was on Mo or a silicide.", "That check is of clean faces. Among spectators only two values were checked, water's binding among O on Ru and CO's barrier to burning among O on Rh (with 0.44 of a layer, against the measured 0.5), and the mean absolute error was 0.18 eV (20% of the mean size) in rev-vdW-DF2, 0.33 (37%) in r²SCAN+rVV10, 0.18 (21%) in optB88-vdW and 0.27 (30%) in RPBE. These are too few for a pass.", "A lower arrangement may exist. A fragment that is no step's reactant has seldom had such a start.", "Of 161 random states and tops on covered faces, a search twice as long from another seed found one lower by over 0.1 eV for 29 (18%), by 1.12 eV at most, and only a higher one for 25. It found one for 1 of the 2 that had none.", "In 14 random cases with no spin in the narrower cells, VASP's r²SCAN+rVV10 gave the saddles' heights over their two ends within 0.008 eV of this program's on average (1.0% of their mean size), and 0.04 eV at worst."], "outcome": "The top is a saddle that was converged on DFT's forces, with a negative curvature along its mode. DFT relaxations from its two sides gave the structures before and after it. Those could stop at 0.05 eV/Å, so either may be a shelf and no true minimum.", "top_above_the_reactants_eV": {"covered": {"rev-vdW-DF2": 0.75, "r²SCAN+rVV10": 0.78, "optB88-vdW": 0.93, "RPBE": 1.31, "range": "0.56 eV, 59% of their mean size (0.18 eV without RPBE)"}, "clean": {"rev-vdW-DF2": 0.42, "r²SCAN+rVV10": 0.43, "optB88-vdW": 0.5, "RPBE": 0.47}}, "top_above_the_free_molecule_eV": {"covered": {"r²SCAN+rVV10": 0.41, "optB88-vdW": 0.43, "RPBE": 1.64, "signs": "agree"}, "clean": {"rev-vdW-DF2": 0.03, "r²SCAN+rVV10": 0.05, "optB88-vdW": 0.03, "RPBE": 0.68}}, "top_above_the_products_eV": {"covered": {"r²SCAN+rVV10": 0.53, "optB88-vdW": 0.44, "RPBE": 0.51}, "clean": {"rev-vdW-DF2": 1.57, "r²SCAN+rVV10": 1.76, "optB88-vdW": 1.64, "RPBE": 1.64}}, "reaction_energy_eV": {"covered": {"r²SCAN+rVV10": 0.25, "optB88-vdW": 0.49, "RPBE": 0.8, "signs": "agree"}, "clean": {"rev-vdW-DF2": -1.16, "r²SCAN+rVV10": -1.33, "optB88-vdW": -1.14, "RPBE": -1.17}}, "rise_of_the_top_from_the_clean_face_eV": {"r²SCAN+rVV10": 0.37, "optB88-vdW": 0.4, "RPBE": 0.97, "signs": "agree"}, "rates": {"about": "By transition-state theory, at kT/h over the highest in free energy of the top and the two sides, with no tunnelling, diffusion or count of equivalent paths. Where two fragments meet, a constant is per site, and is to be multiplied by both coverages. The adsorbate's atoms vibrate harmonically on a rigid slab, with imaginary modes and those under 50 cm⁻¹ raised to that, which understates the entropy of what is loosely bound. They leave out the layer's own vibrations and the entropy of its arrangements.", "°C": [200, 300, 400], "forward": {"rev-vdW-DF2_zero_point_change_to_the_top_eV": -0.02, "rev-vdW-DF2_prefactor_over_the_top_at_300_°C_per_s": "9.1e+10", "log10_rate_constant_per_s": {"rev-vdW-DF2": [3.2, 4.5, 5.5], "r²SCAN+rVV10": [2.9, 4.3, 5.3], "optB88-vdW": [1.3, 3.0, 4.1], "RPBE": [-2.7, -0.4, 1.3], "range": [5.9, 4.9, 4.2], "range_without_RPBE": [1.9, 1.5, 1.4]}}, "backward": {"rev-vdW-DF2_zero_point_change_to_the_top_eV": -0.01, "rev-vdW-DF2_prefactor_over_the_top_at_300_°C_per_s": "1.6e+12", "log10_rate_constant_per_s": {"rev-vdW-DF2": [8.0, 8.8, 9.3], "r²SCAN+rVV10": [6.7, 7.7, 8.3], "optB88-vdW": [7.6, 8.4, 9.0], "RPBE": [6.8, 7.8, 8.4], "range": [1.3, 1.1, 1.0], "range_without_RPBE": [1.3, 1.1, 1.0]}}, "from_the_gas": {"about": "Of an ideal gas that is trapped at every collision, and then either leaves or takes this step, on 15 sites a nm². It assumes a free way to where the path begins, which may be a ready hole in the layer, so the real chance may be orders of magnitude lower.", "collisions_per_site_and_s_at_10_Pa": [10000.0, 9300.0, 8600.0], "log10_chance_per_collision_if_the_way_in_is_free": {"rev-vdW-DF2": [-8.9, -8.1, -7.4], "r²SCAN+rVV10": [-9.2, -8.3, -7.7], "optB88-vdW": [-9.4, -8.5, -7.8], "RPBE": [-22.3, -19.2, -16.9], "range": [13.4, 11.1, 9.5], "range_without_RPBE": [0.5, 0.4, 0.4]}}}, "in_rev-vdW-DF2": {"apart": {"Si2H6*": "it lies clear of the slab", "H*": "H to 1 Mo and 1 Si", "SiH3SiH2*": "Si to 1 Si"}, "along_the_path": {"before": {"eV_against_the_top_on_the_structures_mesh": -0.01, "parting_Si1–H2_Å": 1.61, "bonded": "Si to 1 Mo; H to 1 Mo"}, "top": {"eV_against_the_top_on_the_structures_mesh": 0.0, "parting_Si1–H2_Å": 1.68, "bonded": "Si to 1 Mo and 1 Si; H to 1 Mo"}, "after": {"eV_against_the_top_on_the_structures_mesh": -0.21, "parting_Si1–H2_Å": 2.41, "bonded": "Si to 1 Mo and 1 Si; H to 1 Mo and 1 Si; H to 1 Si"}}, "at_the_top": {"bonds_to_the_slab_Å": {"Si1–Si(s)": [2.72], "Si1–Mo(s)": [2.82], "H2–Mo(s)": [1.83]}, "own_bonds_Å": {"Si1–H2": 1.68, "Si1–H3": 1.54, "Si1–H4": 1.48, "Si1–Si5": 2.37, "Si5–H6": 1.49, "Si5–H7": 1.49, "Si5–H8": 1.49}, "bader_charge_e": 0.02, "bader_charges_e": {"Si1": 1.52, "H2": -0.52, "H3": -0.66, "H4": -0.6, "Si5": 2.16, "H6": -0.63, "H7": -0.62, "H8": -0.63}, "work_function_eV": {"the_layer_alone": 5.7, "with_it": 5.44}, "wavenumbers_cm-1": "34 74 88 170 186 206 376 402 436 482 504 636 745 831 851 902 911 1022 1507 1898 2158 2177 2203 2219", "to_the_nearest_spectators_Å": ["H4–Cl(l) 2.34", "H3–Cl(l) 2.79", "H7–Cl(l) 2.97"], "structure_Å": "Si1 0.00 0.00 0.82; H2 -0.51 1.16 -0.29; H3 -0.80 -1.30 0.63; H4 1.35 -0.53 1.11; Si5 -1.04 1.03 2.67; H6 -2.27 0.26 3.02; H7 -1.36 2.45 2.36; H8 -0.03 0.93 3.76; Mo(s) 0.29 0.74 -1.89; Si(s) -0.59 -1.67 -1.25; Cl(l) 3.51 -0.82 1.93; Cl(l) -1.24 -3.95 1.41; Cl(l) -1.19 5.27 1.46"}}, "notes": ["In RPBE the reactant lies above the free molecule at this structure, so barriers and rates from that state mean little there."], "doubts": ["Some of these results are doubtful; see the notes after them."], "notes_on_the_results": {"doubts": ["Si2H6*, with the layer, moves an atom of the slab by about 1.36 Å, so it doesn't simply lie on the face as that was cut.", "H*, with the layer, moves an atom of the slab by about 1.33 Å, so it doesn't simply lie on the face as that was cut.", "SiH3SiH2*, with the layer, moves an atom of the slab by about 1.47 Å, so it doesn't simply lie on the face as that was cut.", "On a rigid slab the saddle has no imaginary mode, so its lowest one is left out of the rates.", "The top, with the layer, moves an atom of the slab by about 1.76 Å, so it doesn't simply lie on the face as that was cut."]}, "run_times": ["a search for a fragment's layers with the learned potential PET-MAD (102 atoms): 1,778 s on 16 vCPUs (AMD EPYC).", "anneals by molecular dynamics, and relaxations with a learned potential, and not DFT (94 atoms): 93 s on one shared H100.", "relaxations with a learned potential, and not DFT (94 atoms): 1 s on one shared H100.", "rev-vdW-DF2 relaxation of a slab in our DFT code, 5 runs (94 atoms): 45 to 75 s each on 16 vCPUs (AMD EPYC).", "rev-vdW-DF2 single point on a slab in our DFT code, with a search for lower electronic states, 4 runs (94 to 102 atoms): 84 to 444 s each on 16 vCPUs (AMD EPYC, Intel Xeon).", "a search for a fragment's poses with the learned potential PET-MAD (92 atoms): 175 s on 16 vCPUs (AMD EPYC).", "a search for a step's saddles with the learned potential PET-MAD, 2 runs (92 to 102 atoms): 1,143 to 1,478 s each on 16 vCPUs (AMD EPYC, Intel Xeon).", "a search for a fragment's poses among spectators with the learned potential PET-MAD (102 atoms): 913 s on 16 vCPUs (AMD EPYC).", "rev-vdW-DF2 search for a saddle and its ends in our DFT code, with the learned potential PET-MAD choosing the steps (102 atoms): 902 s on 16 vCPUs (AMD EPYC).", "r²SCAN+rVV10 single point on a slab in our DFT code, with a search for lower electronic states, 2 runs (94 to 102 atoms): 399 to 440 s each on 16 vCPUs (Intel Xeon).", "optB88-vdW single point on a slab in our DFT code, with a search for lower electronic states, 2 runs (94 to 102 atoms): 49 to 60 s each on 16 vCPUs (AMD EPYC, Intel Xeon).", "RPBE single point on a slab in our DFT code, with a search for lower electronic states, 2 runs (94 to 102 atoms): 41 to 71 s each on 16 vCPUs (AMD EPYC, Intel Xeon).", "rev-vdW-DF2 force constants of an adsorbate by finite differences in our DFT code, 2 runs (102 atoms): 306 to 416 s each on 16 vCPUs (AMD EPYC, Intel Xeon)."]}